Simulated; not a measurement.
{"formula": "PdAuZn6", "space_group": "C2/m", "property": "electric field gradients and quadrupole couplings", "method": {"name": "r²SCAN", "program": "our DFT code", "known_error": "These runs use's own PAW data, which differ from the ground state's."}, "notes": ["The gradients are for atoms at rest. Vzz is the tensor's principal value of largest size. A coupling is the size of eQVzz/h, for the isotope's tabulated quadrupole moment Q (Stone, IAEA, INDC(NDS)-0833, 2021). A site's number counts its element's sites in the structure's order.", "Spin–orbit coupling is left out, which can move the gradients at and beside Au. In our tests it moved some heavy elements' by next to nothing, and Bi's in Bi₂Se₃ by over half."], "caution": "Some of these results are doubtful; see the notes after them.", "structure": {"cell": {"a": 11.939, "b": 4.468, "c": 4.785, "beta": 113.38}, "sites": [["Pd", "2a", 0, 0, 0], ["Au", "2d", 0, 0.5, 0.5], ["Zn", "4i", 0.1283, 0, 0.5836], ["Zn", "4i", 0.2453, 0, 0.1755], ["Zn", "4i", 0.3739, 0, 0.8402]], "relaxed_in": "r²SCAN", "starting_structure": "a calculated one from the Alexandria database"}, "values": {"sites": {"Pd": {"Vzz_1e21_V_per_m2": -2.66, "asymmetry": 0.61, "isotope": "105Pd", "quadrupole_coupling_size_MHz": 42.5, "highest_NQR_line_MHz": 12.0}, "Au": {"Vzz_1e21_V_per_m2": -8.38, "asymmetry": 0.93, "Vzz_axis": "at 28° to its shortest bond (to Zn)", "isotope": "197Au", "quadrupole_coupling_size_MHz": 111, "highest_NQR_line_MHz": 63.0}, "Zn1": {"Vzz_1e21_V_per_m2": -3.46, "asymmetry": 0.96, "isotope": "67Zn", "quadrupole_coupling_size_MHz": 10.2, "highest_NQR_line_MHz": 2.72}, "Zn2": {"Vzz_1e21_V_per_m2": -2.51, "asymmetry": 0.76, "isotope": "67Zn", "quadrupole_coupling_size_MHz": 7.4, "highest_NQR_line_MHz": 2.04}, "Zn3": {"Vzz_1e21_V_per_m2": 4.4, "asymmetry": 0.49, "isotope": "67Zn", "quadrupole_coupling_size_MHz": 13.0, "highest_NQR_line_MHz": 3.73}}}, "ground_state": {"method": "r²SCAN", "program": "our DFT code", "energy_above_hull_meV_per_atom": 61, "magnetic_order": "none"}, "notes_on_the_results": {"notes": ["At Au, a coarser mesh of k-points changes the gradient by 6%.", "By Löwdin's projections in our DFT code, Au's d orbitals hold 9.78 electrons, and dxy + dx²−y² − (dxz + dyz)/2 − dz² is +0.02, with z along the axis of Vzz. These counts move charge from anions to cations, so they compare only between sites with like neighbours, and to about 0.03 electron. A positive imbalance makes Vzz more positive, but uneven p orbitals, which aren't counted, often outweigh it.", "The gradient at Pd is what is left of large parts that cancel. In our repeats of gradients over 0.3 × 10²¹ V/m² that passed our other checks, our DFT code's and VASP's sizes differed by over a quarter at 3 of 36 sites of Pd.", "The gradient at Au is less sure than the known error says. Those of linear gold(I) were 11 to 38% too small, and those of square-planar gold(III) up to 1.9 mm/s off, most of all where the measured one is near zero.", "At Pd, Zn1, Zn2 and Zn3, a coarser mesh of k-points may change the gradient by up to a quarter, or by 0.04 × 10²¹ V/m² where it is small.", "Where the asymmetry is near 1, Vzz's sign and axis say little."]}, "run_times": {"this_property": ["Our DFT code, r²SCAN single point with electric field gradients (8 atoms, 3,672 k-points): 35 s on 16 vCPUs (Intel Xeon).", "Our DFT code, r²SCAN single point with electric field gradients on a coarser k-mesh as a check (8 atoms, 1,620 k-points): 88 s on 4 vCPUs (Intel Xeon).", "Our DFT code, r²SCAN single point (8 atoms, 864 k-points): 12 s on 16 vCPUs (AMD EPYC).", "Together these used 18 vCPU-minutes."]}}